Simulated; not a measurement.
{"material": "amorphous Ge₂₇S₇₃", "nominal_atomic_percent": {"Ge": 27.0, "S": 73.0}, "how_its_cells_were_made": "A learned potential (a NEP) cooled 6 melts of about 100 atoms (starting temperature 1200 K) at 0.7 K/ps, under 0.3 GPa, and another, PET-MAD, annealed them. VASP, in r²SCAN+rVV10 without spin, then relaxed each glass's atoms and volume at 0 K. The melts were cooled under a load, which was chosen to bring six trial glasses near their measured densities. So fast a quench leaves more disorder than a real glass has, and the composition may really crystallise or unmix.", "cell": "Number 3 of 6. One cell's values scatter about the glass's.", "atoms_in_the_cell": {"Ge": 27, "S": 73}, "structure": {"method": "A learned potential's quench, last relaxed in r²SCAN+rVV10 by our DFT code.", "cubic_cell_side_angstrom": 14.232, "positions_angstrom": {"Ge": [[7.8, 13.62, 4.92], [0.67, 8.93, 6.46], [3.08, 0.76, 10.32], [2.53, 13.12, 2.64], [12.41, 5.69, 1.4], [7.47, 11.88, 13.7], [10.2, 0.54, 7.13], [5.38, 7.02, 7.63], [1.93, 6.42, 7.24], [2.13, 3.43, 5.29], [6.92, 7.91, 4.9], [9.62, 6.38, 3.28], [7.54, 10.12, 10.72], [4.66, 1.1, 4.89], [4.83, 10.18, 12.64], [0.18, 10.77, 1.7], [5.09, 2.95, 10.27], [7.84, 13.12, 2.02], [7.23, 4.99, 9.85], [10.48, 3.19, 4.68], [13.28, 3.26, 3.76], [1.19, 12.71, 9.98], [13.55, 11.85, 7.22], [11.71, 8.94, 0.4], [10.6, 8.97, 11.26], [4.22, 3.82, 2.44], [2.06, 10.87, 12.71]], "S": [[3.79, 2.48, 6.39], [13.19, 7.3, 0.04], [2.82, 13.5, 8.67], [11.58, 1.92, 3.2], [3.44, 1.27, 0.18], [7.77, 12.2, 11.55], [14.14, 4.45, 2.06], [5.4, 9.58, 10.58], [4.9, 9.17, 7.24], [12.96, 13.43, 5.68], [11.66, 7.03, 10.81], [10.46, 10.67, 9.77], [5.2, 0.86, 11.04], [1.37, 11.02, 6.87], [4.74, 7.22, 2.27], [3.07, 8.95, 13.22], [9.43, 12.88, 6.22], [11.81, 14.15, 11.56], [3.78, 11.39, 1.87], [1.49, 9.01, 2.14], [3.16, 3.25, 0.52], [5.54, 5.43, 1.54], [2.89, 2.93, 9.84], [12.9, 1.77, 14.01], [8.96, 6.76, 1.16], [10.97, 4.48, 0.15], [12.97, 9.23, 5.4], [9.47, 0.4, 9.27], [8.69, 10.24, 8.8], [6.47, 3.34, 8.55], [5.49, 2.07, 3.06], [9.38, 4.64, 10.45], [6.68, 9.64, 6.33], [7.02, 11.92, 3.71], [9.29, 12.01, 0.74], [6.3, 8.4, 2.8], [7.21, 7.0, 8.89], [12.24, 4.29, 5.46], [6.44, 9.94, 14.13], [0.31, 11.57, 13.85], [2.21, 7.69, 5.43], [6.37, 13.59, 0.41], [12.4, 3.58, 13.2], [9.19, 2.36, 6.28], [3.67, 6.02, 8.6], [11.39, 0.47, 13.48], [9.53, 8.71, 1.02], [1.39, 0.03, 11.59], [0.43, 7.67, 8.29], [1.38, 10.59, 10.61], [6.27, 0.31, 6.23], [12.15, 10.07, 7.11], [13.35, 12.84, 9.18], [11.79, 6.79, 3.23], [8.53, 8.46, 11.83], [0.92, 4.49, 6.82], [10.52, 6.04, 9.43], [3.18, 13.67, 4.7], [5.83, 4.61, 11.57], [0.74, 1.94, 4.4], [3.02, 9.99, 3.16], [9.15, 7.86, 4.88], [11.76, 10.14, 12.75], [5.84, 6.13, 5.63], [3.86, 12.2, 12.67], [12.42, 0.78, 6.83], [8.55, 0.62, 3.2], [12.26, 10.37, 2.03], [1.84, 0.31, 1.05], [0.49, 12.38, 3.18], [10.92, 1.38, 10.36], [2.92, 4.93, 3.85], [8.84, 4.34, 3.64]]}}, "density": {"method": "The volume that VASP's r²SCAN+rVV10 gave after the learned potential's quench.", "known_error": "It was about 4% under the measured density in 32 chalcogenide glasses and films.", "g_per_cm3": 2.48}, "thermal_conductivity": {"method": "Calculated by the harmonic theory of Allen and Feldman, in r²SCAN+rVV10 without spin, by our plane-wave PAW DFT code. That relaxed the cell's atoms again at its volume, to 0.003 eV/Å, and found its force constants by perturbation theory, at 300 eV and Γ. They were interpolated to 4×4×4 wavevectors, with the long-ranged forces of the Born charges. A mode's diffusivity sums its couplings to the others by the heat flux, and we gave that sum's delta function a Gaussian's standard deviation of 0.63 meV, which is four spacings of the lower half of the modes. The modes have Bose–Einstein statistics, and the structure is frozen at every temperature. Anharmonicity, the long free paths of sound waves, any electrons' heat and a film's interfaces are left out.", "known_error": "It usually reads low, and it failed its check on changes. For about 35 chalcogenide glasses and films at room temperature, it gave a median of about 0.75 of the measured value, and 0.6 to 1.15 for eight in ten. Most bulk selenides read about 0.7, as did Ge₂Sb₂Te₅, the best-measured film, while one laboratory's films and two Te-rich glasses mostly read high. It followed the changes among bulk Ge–Ga–Se glasses, but among like tellurides it did worse than assuming none. Other temperatures are unchecked, and many such glasses soften or crystallise below 600 K.", "at_300_k_w_per_m_k": 0.191, "along_x_y_and_z_at_300_k_w_per_m_k": [0.198, 0.197, 0.179], "by_temperature_w_per_m_k": {"100 K": 0.151, "150 K": 0.17, "200 K": 0.181, "250 K": 0.187, "300 K": 0.191, "400 K": 0.196, "500 K": 0.198, "600 K": 0.199}}, "dielectric_response": {"method": "Perturbation theory in r²SCAN+rVV10 by our DFT code, on one shifted k-point, with the ions' part from the harmonic modes at Γ. One soft mode can dominate that part in a cell.", "known_error": "These weren't checked against measurements, and defect levels in a quenched cell's gap can inflate them. In 99 chalcogenide cells the electronic constant was a median 6% above that of a method in VASP, and the static one 9%.", "electronic_dielectric_constant": 4.23, "static_dielectric_constant": 5.45, "mean_born_charges_e": {"Ge": 2.43, "S": -0.9}}, "run_times": ["r²SCAN+rVV10 relaxation, perturbation theory with a field and Allen–Feldman sums in our DFT code (100 atoms): 572 s on 16 vCPUs (AMD EPYC)."]}